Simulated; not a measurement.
{"formula": "Re4Si7", "space_group": "Cm", "property": "orbital make-up of the electronic states", "method": {"name": "r²SCAN, with Löwdin's projections of the states", "program": "our DFT code", "known_error": "In our tests on 61 crystals, our DFT code and VASP agreed within 0.05 eV on a centre and 1 point on a share nine times in ten, but another choice of orbitals often changes a share by 10 to 60% of itself, and typically moves a centre by 0.1 eV, or by 0.3 for an early metal's d and 0.7 for a metal's p."}, "notes": ["Our DFT code projects the states on free atoms' orbitals, made orthogonal by Löwdin's method, and our own script averages over energy, so counts and shares are approximate.", "A shell's centre is the mean energy of the middle 80% of its filled states, over all its element's atoms, and its marks are the means around their 10% and 90% points. Its count includes its share of the bonds, so a formally empty shell has one too.", "Energies are from the Fermi level, and states are counted down to −12 eV, or −17 for Si 3p. A shell may have gaps between its marks, so its centre is a mean and needn't be a level. Weight in a distant band can pull a mark far out, and the centre too.", "Densities of states are of both spins, and are converged to about 5%, except beside narrow peaks and in dips. Those at the Fermi level are averaged over about 0.1 eV, so beside a steep edge they take in its tail.", "The rest of the states lies in shells that aren't named, such as most elements' outer s, or in no orbital, as between the atoms. Most metals' empty p shells aren't projected on, so their neighbours' counts and shares take in part of that weight.", "These states are calculated without spin–orbit coupling, which would split Re 5d."], "caution": "The crystal's structure or ground state is in some doubt; see the notes after the results.", "structure": {"cell": {"a": 23.149, "b": 3.141, "c": 8.287, "beta": 92.82}, "sites": [["Re", "2a", 0, 0, 0], ["Re", "2a", 0.1161, 0, 0.8585], ["Re", "2a", 0.2455, 0, 0.7395], ["Re", "2a", 0.3711, 0, 0.6078], ["Re", "2a", 0.4972, 0, 0.4774], ["Re", "2a", 0.6223, 0, 0.3676], ["Re", "2a", 0.7462, 0, 0.2566], ["Re", "2a", 0.8706, 0, 0.1137], ["Si", "2a", 0.0381, 0, 0.2838], ["Si", "2a", 0.0774, 0, 0.5743], ["Si", "2a", 0.1728, 0, 0.1298], ["Si", "2a", 0.2035, 0, 0.4497], ["Si", "2a", 0.3287, 0, 0.3127], ["Si", "2a", 0.3414, 0, 0.8926], ["Si", "2a", 0.4528, 0, 0.1852], ["Si", "2a", 0.5301, 0, 0.7793], ["Si", "2a", 0.5823, 0, 0.0718], ["Si", "2a", 0.6634, 0, 0.6761], ["Si", "2a", 0.7597, 0, 0.9702], ["Si", "2a", 0.7896, 0, 0.5454], ["Si", "2a", 0.9157, 0, 0.4161], ["Si", "2a", 0.9227, 0, 0.797]], "relaxed_in": "r²SCAN", "starting_structure": "a calculated one from the Materials Project"}, "values": {"filled_shells": {"Re 5d": {"electrons_per_atom": 6.3, "centre_eV": -3.51, "lower_mark_eV": -7.4, "upper_mark_eV": -1.4}, "Si 3p": {"electrons_per_atom": 2.7, "centre_eV": -5.09, "lower_mark_eV": -10.3, "upper_mark_eV": -2.0}}, "states_at_the_fermi_level_per_eV_per_atom": 0.017, "mean_states_per_eV_per_atom_in_ranges_from_the_fermi_level": {"−1.5 to 0 eV": 0.25, "−0.3 to 0 eV": 0.035, "0 to 0.3 eV": 0.045, "0 to 1.5 eV": 0.18}, "shares_at_the_fermi_level_percent": {"Re 5d": 74, "Si 3p": 20, "the rest": 6}, "states_at_the_fermi_level_per_eV_per_atom_of_its_element": {"Re 5d": 0.034, "Si 3p": 0.005}}, "ground_state": {"method": "r²SCAN", "program": "our DFT code", "energy_above_hull_meV_per_atom": 0, "magnetic_order": "none"}, "notes_on_the_results": {"notes": ["Within 1.5 eV of the Fermi level the density of states, per eV and atom and averaged over about 0.1 eV, is highest (0.69) at the lower end of that range. Within 1.5 eV of the Fermi level it is lowest (0.014) at +0.05 eV.", "The remaining notes are on the crystal's structure and ground state.", "Learned potentials relaxed some other structures of this formula and put them higher, and DFT didn't calculate them, so one may still be lower.", "The ground state's bands, in r²SCAN, touch or overlap only slightly, and that functional can close a real gap."]}, "run_times": {"this_property": ["Our DFT code, r²SCAN single point with density of states (22 atoms, 605 k-points, 3,528-point k-mesh for the density of states): 14 min on 16 vCPUs (AMD EPYC)."]}}